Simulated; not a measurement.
{"formula": "TaFe2", "space_group": "P6_3/mmc", "property": "the formation energy and the cohesive energy", "method": {"name": "the RPA on formation and cohesion, starting from the crystal as relaxed in r²SCAN", "program": "VASP 6.6.1", "as_run": ["VASP calculated the energy by the RPA, with exact exchange, on r²SCAN's orbitals, for the structure that r²SCAN relaxed, and moved no atom."], "by_quantity": ["formation energy, cohesive energy: RPA"], "in_general": "Exact exchange plus correlation in the random-phase approximation (RPA), on r²SCAN's orbitals, for the relaxed crystal, its elements and most free atoms, without vibrations. It takes metals and magnets. In our tests it missed 41 measured formation enthalpies by 0.05 eV per atom on average, and r²SCAN by 0.07. Twelve light insulators' cohesive energies were 0.1 to 0.4 eV per atom below the measurements in Goldzak et al. (2022). VASP gives the exchange and correlation energies. In a second check, our DFT code repeats them for the crystal and most elements, but no free atom. Our own scripts combine and extrapolate runs with several cutoffs, k-meshes, boxes and frozen cores.", "caveats": ["In our two tests on magnetic alloys the RPA was no surer than r²SCAN: both came within 0.02 eV per atom of CoPt's measured formation enthalpy, and bound FePt about 0.1 too strongly.", "The error is judged from the changes with the k-mesh and from tests against a second program. The cohesive energy's error also has an allowance for the free atoms, which is largest, and partly a guess, for an open d shell. Both errors leave out the RPA's own error.", "The RPA's orbitals, r²SCAN's and not PBEsol's, were chosen here partly because they matched measured energies and volumes slightly better, in tests that may have included this crystal."]}, "notes": ["VASP calculated the energy by the RPA, with exact exchange, on r²SCAN's orbitals, for the structure that r²SCAN relaxed, and moved no atom.", "In our two tests on magnetic alloys the RPA was no surer than r²SCAN: both came within 0.02 eV per atom of CoPt's measured formation enthalpy, and bound FePt about 0.1 too strongly.", "The energy of TaFe₂ is raised by an estimated 0.02 eV per atom, in step with its pure elements' when their magnetism is taken from PBEsol's orbitals, which give truer moments.", "Each code has its own such shift, which cancels in a formation energy as far as the atoms keep their elements' moments.", "The error is judged from the changes with the k-mesh and from tests against a second program. The cohesive energy's error also has an allowance for the free atoms, which is largest, and partly a guess, for an open d shell. Both errors leave out the RPA's own error. The calculations went as far as 32 k-points for TaFe₂, with reduced cutoffs on the finest mesh."], "values": {"formation_energy_by_the_RPA_in_eV_per_atom": -0.15, "cohesive_energy_by_the_RPA_in_eV_per_atom": 5.66}, "structure": {"cell": {"a": 4.863, "c": 7.907}, "sites": [["Ta", "4f", "1/3", "2/3", 0.0578], ["Fe", "2a", 0, 0, 0], ["Fe", "6h", 0.8307, 0.6614, 0.25]], "relaxed_in": "r²SCAN", "starting_structure": "a calculated one from the Materials Project"}, "notes_on_the_results": {"notes": ["Formation energy by the RPA: −0.15 ± 0.06 eV per atom, from bcc Ta (space group Im-3m) and ferromagnetic bcc Fe (space group Im-3m), whose energies were found beforehand. r²SCAN makes the moments of metallic Fe too large, so the magnetic part of its energy is the RPA's on PBEsol's orbitals, which in VASP raises the metal's energy by 0.03 eV for each Fe atom. Solid Ta and Fe are as r²SCAN+rVV10 relaxed them.", "r²SCAN itself gives a formation energy of −0.083 eV per atom.", "Cohesive energy by the RPA: 5.66 ± 0.42 eV per atom, from free atoms, without zero-point motion. For comparison, it gives 8.1 ± 0.3 for bcc Ta and 4.2 ± 0.6 for ferromagnetic bcc Fe, in eV per atom.", "r²SCAN itself gives a cohesive energy of 5.85 eV per atom. All of these leave out spin–orbit coupling, which lowers a free atom of Ta, whose shell is open. That alone would make a measured cohesive energy lower, by up to about 0.19 eV per atom.", "TaFe₂ was run with spin, in the magnetic order that it was relaxed in, and r²SCAN's orbitals give it up to 2.5 μB on an atom."], "on_the_method": {"uncertainty_of_the_calculation": {"formation energy": "0.06 eV per atom", "cohesive energy": "0.42 eV per atom"}}}, "run_times": {"this_calculation": ["Choice of k-meshes: 2 s on 4 vCPUs (Intel Xeon).", "VASP, r²SCAN ground state, 2 runs (12 atoms, spin-polarised): 74 s (2×2×2 k-mesh) and 21 min (12×12×12 k-mesh) on 16 vCPUs.", "VASP, RPA@r²SCAN total energy with its ground state (12 atoms, 2×2×2 k-mesh, 460 eV cutoff, all bands, 307 eV response cutoff, spin-polarised): 3.3 h on 32 vCPUs (AMD EPYC).", "VASP, RPA@r²SCAN total energy at reduced cutoffs with its ground state, 3 runs (12 atoms, 380 eV cutoff, bands to 220 eV, 150 eV response cutoff, spin-polarised): from 8.2 min (2×2×2 k-mesh) to 57 min (32 k-points) on 32 vCPUs (AMD EPYC), summing to 1.8 h.", "Together these used 169 vCPU-hours."]}}